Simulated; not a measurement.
{"formula": "HgSnSe", "space_group": "Cmme", "property": "electric field gradients and quadrupole couplings", "method": {"name": "r²SCAN+rVV10", "program": "dft", "known_error": "These runs use's own PAW data, which differ from the ground state's."}, "notes": ["The gradients are for atoms at rest. Vzz is the tensor's principal value of largest size. A coupling is the size of eQVzz/h, for the isotope's tabulated quadrupole moment Q (Stone, IAEA, INDC(NDS)-0833, 2021).", "Spin–orbit coupling is left out, which can move the gradients at and beside Hg and Sn. In our tests it moved some heavy elements' by next to nothing, and Bi's in Bi₂Se₃ by over half.", "We haven't compared a gradient at Hg with measurement, so the known error doesn't cover it."], "caution": "Some of these results are doubtful; see the notes after them.", "values": {"sites": {"Hg": {"Vzz_1e21_V_per_m2": 17.2, "asymmetry": 0.44, "Vzz_axis": "at 90° to its shortest bond (to Hg)", "isotope": "201Hg", "quadrupole_coupling_size_MHz": 161, "highest_NQR_line_MHz": 83.2}, "Sn": {"Vzz_1e21_V_per_m2": -11.4, "asymmetry": 0.24}, "Se": {"Vzz_1e21_V_per_m2": -1.31, "asymmetry": 0.2}}}, "structure": {"cell": {"a": 5.914, "b": 6.014, "c": 8.958}, "sites": [["Hg", "4c", 0, 0, 0], ["Sn", "4g", 0, 0.25, 0.3358], ["Se", "4g", 0, 0.25, 0.6444]], "relaxed_in": "r²SCAN+rVV10", "starting_structure": "a calculated one from the Alexandria database"}, "ground_state": {"method": "r²SCAN+rVV10", "program": "dft", "energy_above_hull_meV_per_atom": 43, "magnetic_order": "none"}, "notes_on_the_results": {"notes": ["At Sn and Se, a coarser mesh of k-points may change the gradient by up to a quarter, or by 0.04 × 10²¹ V/m² where it is small.", "The remaining notes are on the crystal's structure and ground state.", "The crystal's relaxation began in space group C2/m with 6 atoms in the primitive cell, and ended within 0.03 Å of the higher symmetry of space group Cmme."]}, "run_times": {"this_property": ["r²SCAN+rVV10 single point with electric field gradients (6 atoms, 2,560 k-points): 76 s on 16 vCPUs (Intel Xeon).", "r²SCAN+rVV10 single point with electric field gradients on a coarser k-mesh as a check (6 atoms, 1,210 k-points): 61 s on 4 vCPUs (Intel Xeon).", "Together these used 24 vCPU-minutes."]}}